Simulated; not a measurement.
{"formula": "WS2", "space_group": "P6_3/mmc", "property": "a dopant's or impurity's charge states, levels and formation energy", "of": {"defect": "interstitial Mg"}, "series": ["Guests between the atoms in WS2 (P6_3/mmc)", "Mg between the atoms in different crystals"], "results": {"r²SCAN+rVV10": {"method": {"name": "r²SCAN+rVV10 supercell at one k-point, searched from several starting structures in PBEsol, corrected for its size, and set against HSE06's band edges, with the energies of the states that are stable or nearly so from a larger supercell of 114 atoms at four k-points", "program": "VASP 6.6.1 for the supercells and the alignment of the band edges, and our DFT code for the host's permittivities, gap in HSE06 and competing phases, with our own scripts for the search, the relaxations and the size correction", "known_error": "As it's run here, against 10 measured levels of interstitials (all in Si or Ge), this method was 0.08 eV off on average, or 7% of the gap (18% at worst), where guessing mid-gap is 27% off. Any that it didn't find in the gap (2) count as at its edge. That passed our mark. The tests of the method as it's run here weren't blind: the calculation, and our rules for which values count, were refined after results on those cases had been seen, though nothing was fitted to them. Formation energies were checked only for 8 interstitial 3d metals in Si, and were 0.43 eV (16%) from measured ones on average, and mostly too low.", "formation_energies": "They are VASP's, all raised by 0.02 eV, which is our DFT code's difference from it on single points at a charge of +2, each with its own elements. That is because VASP's PAW files here are lighter."}, "values": {"host_band_gap_in_HSE06_eV": 1.58, "stable_charges": [2, 1, 0], "further_charges_may_be_stable": true, "transition_levels": [{"charges": "+2/+1", "above_valence_band_eV": 1.18, "below_conduction_band_eV": 0.4}, {"charges": "+1/0", "above_valence_band_eV": 1.44, "below_conduction_band_eV": 0.14, "kind": "probably a shallow donor"}], "formation_energy_with_fermi_level_at_valence_band_top_eV": {"+2": 0.96, "+1": 2.13, "0": 3.58}, "formation_energy_with_fermi_level_in_mid_gap_eV": 2.54, "growth_for_these_energies": {"favours_the_defect": "most", "chemical_potentials_from_elements_at_0_K_eV": {"Mg": -2.03}, "in_equilibrium_with": ["elemental W", "solid MgS from the Materials Project"]}, "unpaired_electrons": {"+2": 0, "+1": 1, "0": 0}}, "bader_charges": {"method": "Bader's partition of r²SCAN+rVV10's density in our DFT code, on VASP's structures and spins, in units of e. They are usually much smaller than formal charges.", "by_the_cell's_charge": {"+2": {"guest": 1.7, "nearest_neighbours": [{"element": "S", "count": 6, "mean_charge": -0.92, "in_the_perfect_crystal": -0.73}]}, "+1": {"guest": 1.66, "nearest_neighbours": [{"element": "S", "count": 6, "mean_charge": -0.93, "in_the_perfect_crystal": -0.73}]}, "0": {"guest": 1.63, "nearest_neighbours": [{"element": "S", "count": 6, "mean_charge": -0.94, "in_the_perfect_crystal": -0.73}]}}}, "second_code": {"method": "Our DFT code repeated the stable states in r²SCAN+rVV10 as single points on VASP's structures and spins, with its own PAW files and its own energies of the elements. It then searched each for a lower electronic state, with the spin free and the atoms held. The structures, the band edges, any change in a larger supercell and any hydrogen-like estimate are taken from the first calculation, so those aren't checked.", "levels_above_valence_band": {"(+2/+1)": {"VASP_eV": 1.18, "dft_eV": 1.18, "difference_as_percent_of_the_gap": 0.4}, "(+1/0)": {"VASP_eV": 1.44, "dft_eV": 1.44, "difference_as_percent_of_the_gap": 0.0}}, "formation_energy_from_the_elements_in_mid_gap": {"VASP_eV": 0.49, "dft_eV": 0.51, "difference_as_percent": 3.8}, "search_by_charge": {"+2": "It found no state more than 0.05 eV lower.", "+1": "It found no state more than 0.05 eV lower.", "0": "It found no state more than 0.05 eV lower."}}}, "HSE06": {"method": {"name": "HSE06 supercell at one k-point, with the atoms relaxed from where r²SCAN+rVV10 left them after a search in PBEsol, and corrected for its size, with r²SCAN+rVV10's changes of energy in a larger supercell of 114 atoms at four k-points", "program": "Our DFT code, after the semilocal runs in VASP 6.6.1, with our own scripts for the search, the relaxations and the size correction", "known_error": "As it's run here, against 9 measured levels of interstitials (all in Si or Ge), this method was 0.13 eV off on average, or 12% of the gap (28% at worst), where guessing mid-gap is 26% off. Any that it didn't find in the gap (2) count as at its edge. That missed our pass mark, since it lacked over a fifth of the levels. It gave no value for 1 more. The tests of the method as it's run here weren't blind: the calculation, and our rules for which values count, were refined after results on those cases had been seen, though nothing was fitted to them."}, "values": {"host_band_gap_eV": 1.59, "stable_charges": [2, 1, 0], "further_charges_may_be_stable": true, "transition_levels": [{"charges": "+2/+1", "above_valence_band_eV": 1.03, "below_conduction_band_eV": 0.56, "doubt": "One of its states may have a widely spread carrier, so it is less sure"}, {"charges": "+1/0", "above_valence_band_eV": 1.29, "below_conduction_band_eV": 0.3, "doubt": "One of its states may have a widely spread carrier, so it is less sure"}]}}, "DD-RSH-CAM": {"method": {"name": "DD-RSH-CAM supercell at one k-point, with the atoms relaxed from where r²SCAN+rVV10 left them after a search in PBEsol, and corrected for its size, with r²SCAN+rVV10's changes of energy in a larger supercell of 114 atoms at four k-points", "program": "Our DFT code, after the semilocal runs in VASP 6.6.1, with our own scripts for the search, the relaxations and the size correction", "known_error": "As it's run here, against 9 measured levels of interstitials (all in Si or Ge), this method was 0.23 eV off on average, or 20% of the gap (54% at worst), and mostly too high, where guessing mid-gap is 26% off. Any that it didn't find in the gap (2) count as at its edge. That missed our pass mark, since it lacked over a fifth of the levels. It gave no value for 1 more. The tests of the method as it's run here weren't blind: the calculation, and our rules for which values count, were refined after results on those cases had been seen, though nothing was fitted to them."}, "values": {"host_band_gap_eV": 1.62, "stable_charges": [2, 1, 0], "further_charges_may_be_stable": true, "transition_levels": [{"charges": "+2/+1", "above_valence_band_eV": 1.0, "below_conduction_band_eV": 0.62, "doubt": "One of its states may have a widely spread carrier, so it is less sure"}, {"charges": "+1/0", "above_valence_band_eV": 1.27, "below_conduction_band_eV": 0.35, "doubt": "One of its states may have a widely spread carrier, so it is less sure"}]}}}, "agreement": "The functionals r²SCAN+rVV10, HSE06 and DD-RSH-CAM agree that this defect can turn positive (a donor level), and that it is stable at a charge of +2, +1 and 0. A level counts here however deep it is, and needn't dope the crystal. Further charges may be stable in each. Of the levels that can be compared, (+2/+1) differs most: r²SCAN+rVV10, HSE06 and DD-RSH-CAM put it 75%, 65% and 62% of the way up their gaps, and differ by 13% of the gap. These results aren't independent: the hybrids start from r²SCAN+rVV10's structures and spins, or from each other's, and try no other charge, and r²SCAN+rVV10 takes HSE06's band edges.", "formation_energy_from_the_elements_in_mid_gap": {"about": "The guest comes from its element at 0 K, and any atom that it replaces returns to its own, so no compound limits their chemical potentials. The Fermi level is in the middle of HSE06's gap, and each method has its own lowest charge there. The elements have r²SCAN's structures and magnetic orders in each method, but for weak moments and moves worth under 0.05 eV, and any change that r²SCAN found in a larger supercell is added in each. Unless it's noted otherwise, the r²SCAN and rev-vdW-DF2 values are VASP's, shifted by our DFT code's difference from it on single points in r²SCAN. The HSE06 value comes from the same code and supercells as its levels, with no dispersion forces. The rev-vdW-DF2 value comes from single points in VASP on r²SCAN's structures and spins, at each charge within 0.5 eV of the lowest in r²SCAN. HSE06's and rev-vdW-DF2's formation energies haven't been checked against measurements.", "r²SCAN+rVV10": {"program": "VASP, shifted towards our DFT code", "charge": 2, "energy_eV": 0.51}, "HSE06": {"program": "our DFT code", "charge": 2, "energy_eV": 0.88, "by_charge_with_fermi_level_at_valence_band_top_eV": {"+2": -0.71, "+1": 0.32, "0": 1.61}}, "rev-vdW-DF2": {"program": "VASP, shifted towards our DFT code", "charge": 2, "energy_eV": 0.67}, "agreement": {"on_the_sign": "they agree", "spread_eV": 0.37, "spread_as_percent_of_the_mean_size": 54}}, "explaining_quantities": {"about": "These are for the first supercell, and the charges that came out stable, except those whose energy is only an estimate. Each functional relaxes from the last one's structure, and stops once it's predicted to gain under 8 meV more (16 in r²SCAN, after its first step), so distances may be a few hundredths of an Å off its own minimum, or still the last one's. One k-point can split bonds that should be equal, by as much as 6% for a soft centre in a narrow gap, and so a splitting of that size doesn't show a real distortion. A guest's move off its site may be false too. Orbitals are Kohn–Sham ones at the supercell's one k-point, which misses the band edges, and count from that functional's own valence-band top with no correction for the cell's charge, so they aren't transition levels. The nearest atoms needn't all be bonded.", "host_band_edges_on_r²SCAN+rVV10's_structure_with_the_mean_potentials_aligned": {"r²SCAN+rVV10": {"valence_band_top_eV": 0.0, "conduction_band_bottom_eV": 1.15}, "HSE06": {"valence_band_top_eV": -0.25, "conduction_band_bottom_eV": 1.33}}, "host_static_permittivity_in_r²SCAN_principal_values": [5.4, 13.3, 13.3], "r²SCAN+rVV10": {"moments_and_shares": "within VASP's atomic spheres", "by_charge": {"+2": {"nearest_atoms_Å": {"S": [2.48, 2.48, 2.48, 2.48, 2.49, 2.49]}, "largest_move_of_a_host_atom_Å": 0.1, "the_cell's_moment_μB": 0, "highest_filled_orbital": {"eV": -0.36, "percent_on_the_guest": 0}, "lowest_empty_orbital": {"eV": 1.25, "percent_on_the_guest": 5}}, "+1": {"nearest_atoms_Å": {"S": [2.47, 2.47, 2.48, 2.48, 2.49, 2.49]}, "largest_move_of_a_host_atom_Å": 0.1, "the_cell's_moment_μB": 1, "moment_on_the_guest_μB": 0.04, "highest_filled_orbital": {"eV": 1.16, "percent_on_the_guest": 5}, "lowest_empty_orbital": {"eV": 1.28, "percent_on_the_guest": 4}}, "0": {"nearest_atoms_Å": {"S": [2.46, 2.47, 2.47, 2.48, 2.49, 2.49]}, "largest_move_of_a_host_atom_Å": 0.11, "the_cell's_moment_μB": 0, "highest_filled_orbital": {"eV": 1.18, "percent_on_the_guest": 4}, "lowest_empty_orbital": {"eV": 1.45, "percent_on_the_guest": 0}}}}, "HSE06": {"moments_and_shares": "Hirshfeld's and Voronoi's, in our DFT code", "by_charge": {"+2": {"nearest_atoms_Å": {"S": [2.48, 2.48, 2.48, 2.49, 2.49, 2.49]}, "largest_move_of_a_host_atom_Å": 0.09, "the_cell's_moment_μB": 0, "highest_filled_orbital": {"eV": -0.41, "percent_on_the_guest": 0}, "lowest_empty_orbital": {"eV": 1.66, "percent_on_the_guest": 9}}, "+1": {"nearest_atoms_Å": {"S": [2.48, 2.48, 2.48, 2.49, 2.49, 2.49]}, "largest_move_of_a_host_atom_Å": 0.1, "the_cell's_moment_μB": 1, "moment_on_the_guest_μB": 0.08, "highest_filled_orbital": {"eV": 1.32, "percent_on_the_guest": 10}, "lowest_empty_orbital": {"eV": 1.69, "percent_on_the_guest": 8}}, "0": {"nearest_atoms_Å": {"S": [2.47, 2.47, 2.48, 2.48, 2.49, 2.5]}, "largest_move_of_a_host_atom_Å": 0.11, "the_cell's_moment_μB": 0, "highest_filled_orbital": {"eV": 1.35, "percent_on_the_guest": 9}, "lowest_empty_orbital": {"eV": 1.91, "percent_on_the_guest": 1}}}}, "DD-RSH-CAM": {"moments_and_shares": "Hirshfeld's and Voronoi's, in our DFT code", "by_charge": {"+2": {"nearest_atoms_Å": {"S": [2.48, 2.48, 2.48, 2.48, 2.49, 2.49]}, "largest_move_of_a_host_atom_Å": 0.09, "the_cell's_moment_μB": 0, "highest_filled_orbital": {"eV": -0.39, "percent_on_the_guest": 0}, "lowest_empty_orbital": {"eV": 1.68, "percent_on_the_guest": 10}}, "+1": {"no_atom_moved_in_this_functional": true, "nearest_atoms_Å": {"S": [2.48, 2.48, 2.49, 2.49, 2.49, 2.5]}, "largest_move_of_a_host_atom_Å": 0.1, "the_cell's_moment_μB": 1, "moment_on_the_guest_μB": 0.08, "highest_filled_orbital": {"eV": 1.25, "percent_on_the_guest": 10}, "lowest_empty_orbital": {"eV": 1.72, "percent_on_the_guest": 9}}, "0": {"no_atom_moved_in_this_functional": true, "nearest_atoms_Å": {"S": [2.47, 2.48, 2.48, 2.49, 2.5, 2.5]}, "largest_move_of_a_host_atom_Å": 0.11, "the_cell's_moment_μB": 0, "highest_filled_orbital": {"eV": 1.28, "percent_on_the_guest": 9}, "lowest_empty_orbital": {"eV": 1.94, "percent_on_the_guest": 1}}}}}, "structure": {"host": {"relaxed_in": "r²SCAN+rVV10", "relaxed_by": "our DFT code", "cell": {"a": 3.17, "c": 12.494}, "sites": [["W", "2c", "1/3", "2/3", 0.25], ["S", "4f", "1/3", "2/3", 0.6249]], "starting_structure": "a measured one from the Crystallography Open Database"}, "defect_in_r²SCAN+rVV10": {"supercell_vectors_Å": [[9.511, 0.0, 0.0], [4.756, 8.237, 0.0], [0.0, 0.0, 12.494]], "the_16_nearest_atoms_from_the_guest_by_charge_Å": {"+2": [["S", 0.01, -1.84, 1.65], ["S", -1.59, 0.94, 1.65], ["S", 0.0, 1.85, -1.66], ["S", -1.6, -0.93, -1.66], ["S", 1.6, -0.93, -1.66], ["S", 1.61, 0.93, 1.65], ["W", -1.59, -0.92, 3.2], ["W", 1.6, -0.92, 3.21], ["W", -1.59, 0.92, -3.21], ["W", 0.0, 1.85, 3.21], ["W", 0.01, -1.84, -3.21], ["W", 1.6, 0.92, -3.21], ["S", -3.16, -1.82, 1.63], ["S", -3.17, 1.83, -1.63], ["S", 3.18, -1.82, 1.63], ["S", 3.18, 1.83, -1.63]], "+1": [["S", 0.0, -1.84, 1.65], ["S", 0.0, 1.84, -1.65], ["S", -1.59, 0.93, 1.66], ["S", 1.6, -0.93, -1.66], ["S", -1.6, -0.93, -1.66], ["S", 1.61, 0.93, 1.66], ["W", -1.59, -0.92, 3.21], ["W", 1.59, -0.92, 3.21], ["W", -1.59, 0.92, -3.21], ["W", 0.0, -1.84, -3.21], ["W", 0.0, 1.84, 3.21], ["W", 1.6, 0.92, -3.21], ["S", -3.17, -1.83, 1.64], ["S", -3.17, 1.83, -1.64], ["S", 3.18, -1.83, 1.64], ["S", 3.18, 1.83, -1.64]], "0": [["S", 0.0, -1.83, 1.65], ["S", 0.01, 1.83, -1.65], ["S", -1.59, 0.93, 1.66], ["S", 1.6, -0.92, -1.66], ["S", -1.6, -0.93, -1.66], ["S", 1.61, 0.93, 1.66], ["W", -1.59, -0.91, 3.22], ["W", 1.59, -0.91, 3.22], ["W", -1.58, 0.92, -3.22], ["W", 0.01, 1.84, 3.22], ["W", 0.0, -1.84, -3.22], ["W", 1.6, 0.92, -3.22], ["S", -3.17, 1.83, -1.65], ["S", -3.17, -1.83, 1.65], ["S", 0.0, -3.67, -1.64], ["S", 3.18, -1.83, 1.65]]}}}, "notes": {"on all the methods": ["Charges from +2 to 0 were calculated, in a supercell of 54 atoms whose images lie 9.5 Å apart. There, at one mean-value k-point, away from Γ, VASP relaxed 28 defect structures with PBEsol, and then, with r²SCAN+rVV10, the best at each charge that the defect held. A relaxation stops, often at its first step in the second functional, once it is predicted to gain under 4 meV more in the first or 8 meV in the second (16 after its first step), and that gain is counted. One that runs out of steps may have up to 50 meV left. The size correction (after Kumagai and Oba) uses a static permittivity of 5.4 to 13.3 by axis. That correction takes the crystal as uniform, and served for the search's comparisons of sites, structures and spins in PBEsol and r²SCAN+rVV10, and for relaxation energies. For the formation energies and levels it was then replaced, in each functional and supercell, by a like correction for a Gaussian charge in a stack of dielectric slabs, one for each layer, with 0.8 Å of vacuum between them and the same overall permittivities. That includes a dipole across the nearest gap between layers, whose size was matched to the far atoms' potentials. None of the tests against measurements used the slabs. Of the structures in PBEsol, 20 began from random places, at charges of +2, +1 and 0. Where PBEsol left other forms near the best there, the lowest few were relaxed in r²SCAN+rVV10 too. That stage found no clearly lower state that is counted.", "Each layer's mean position in its plane was held, since in a supercell one defect can make whole layers slide, as it couldn't in a large crystal. No run was made at a negative charge, since the search stops where PBEsol shows no level of the defect's own for more electrons, so such a state isn't ruled out.", "Only its likeliest places and some random ones were calculated, so a lower one may have been missed.", "A guest that takes a host atom's site, and leaves that atom between the others, can count as this defect too, but the search often misses such forms. The values aren't compared with those of the two as separate defects, which may cost less.", "Only the nearest neighbours are listed, so longer bonds may be left out.", "Every value leaves out spin–orbit coupling, which in r²SCAN+rVV10 narrows the host's gap by 0.05 eV (4%).", "The host was relaxed with its symmetry kept. On a coarser k-mesh that both codes took, VASP's gap with the supercell's PAW files differs from our DFT code's in HSE06 by +0.033 eV (+2.1%), and in DD-RSH-CAM by +0.042 eV (+2.6%). The conduction-band bottom is set by our DFT code's gap, so depths below it from VASP's cells would change by as much against VASP's own.", "DD-RSH-CAM's share of exact exchange comes from the electronic permittivity in r²SCAN, and wasn't made self-consistent. Fitted to the screening in the random-phase approximation on r²SCAN's bands, its inverse range is 1.40 Å⁻¹.", "The search can still miss a lower structure. In 91 settled defects of a random sample, twelve further random starting structures at each charge that they held lowered the least energy at some Fermi level by over 0.1 eV in 11, in r²SCAN's first supercell. The median of those falls was 0.4 eV (17% of the gap), and the largest 1.9 eV. Counting unstable charges too, 27 of 424 states fell by over 0.1 eV. This record's values include no such further random structures.", "To scale any error here, 0.1 eV is 6.3% of this crystal's gap in HSE06. The tests and other runs of ours that the methods' notes cite mostly used earlier builds of the programs."], "on r²SCAN+rVV10": ["Aligned by the mean electrostatic potential, HSE06's valence-band top lies 0.25 eV below r²SCAN+rVV10's, and its conduction-band bottom 0.19 eV above r²SCAN+rVV10's, whose gap is 1.15 eV with the supercell's settings. Unless it is said below, a deep level stays put while those edges move, so its depth changes by that edge's shift.", "With r²SCAN+rVV10, VASP also relaxed the states that are stable or nearly so in a larger supercell, of 114 atoms whose images lie 13.8 Å apart, and corrected them likewise. That changed their energies by +0.03 eV at +2, −0.05 eV at +1 and −0.15 eV at 0. In that cell they and the perfect crystal were last relaxed with four k-points in place of one, which by itself changed their energies by up to 0.01 eV, except that a state with a trapped or a widely spread carrier kept one, and takes that change from a state without it. The results include those changes, while the structures and the relaxation that follows a capture are the first cell's. Any other charge takes the change of the nearest one that was repeated. Counting from the valence-band top, the first cell alone gave (+2/+1) at 1.26 eV; (+1/0) at 1.54 eV. A still larger cell might move (+1/0) by up to as much again, either way.", "At a charge of +1 and 0 the electron has a wide orbital made of the band's own states, so that electron's energy is counted from the conduction-band bottom, and moves with it from r²SCAN to HSE06.", "At a charge of +2, it has 6 S at 2.48 Å. At a charge of +1, with one unpaired electron, it has 6 S at 2.48 Å. At a charge of 0, it has 6 S at 2.46 to 2.49 Å.", "From its element at 0 K, whatever else that would form, it costs 2.03 eV less.", "The following capture's numbers are only for information, and aren't settled, since a carrier has a wide orbital, which so small a cell confines. At a charge of +1 the defect can capture a hole from the valence-band top, which frees 1.18 eV. The atoms then move, by 0.9 amu^½ Å in mass-weighted distance, and give 0.02 eV to phonons, so the emission peaks at 1.15 eV. They relax too little within the cell for the phonons' energy to be told from noise, but by a classical estimate the band is 0.08 eV wide at half its height at 300 K. As it came, that energy is 32 meV, for a Huang–Rhys factor of 0.7, which is only for information. The two states' parabolas cross 15.1 eV up, which is the classical barrier to capture without light. Any error in HSE06's gap passes into these energies.", "The level (+1/0) is probably shallow, since nearly all of its depth is the correction for the cell's size.", "The chemical potentials rest on energies at 0 K in r²SCAN+rVV10, by our DFT code, of the elements, the host and any competing phases, each relaxed within its symmetry and searched for lower magnetic states in small cells. Those phases were picked from lists of known and predicted crystals by earlier calculations and learned potentials' estimates, so one may have been missed. Unmeasured cells that seem to be only the host with a little of the guest weren't counted."], "on HSE06": ["Our DFT code then relaxed the perfect cell and three of the defect's structures in HSE06, on the same lattice but without dispersion forces. The perfect cell's atoms moved by up to 0.01 Å, which gained 0.04 eV, and the defect's structures were given the same moves beforehand. The valence-band top and the gap of 1.59 eV are HSE06's by our DFT code for the crystal's own cell, whose atoms were relaxed likewise, but on a k-mesh and with its symmetry kept. That widened the gap by 0.01 eV.", "A carrier is widely spread in the hybrid. Such an electron's level is less sure.", "At each structure's end our DFT code searched for a lower electronic state, with the net spin free. The atoms were held in that search, so it can miss a state that is lower only once they have moved. For the states that count it found none more than 0.03 eV lower.", "With r²SCAN+rVV10, VASP also relaxed the states that are stable or nearly so in a larger supercell, of 114 atoms whose images lie 13.8 Å apart, and corrected them likewise. That changed their energies by +0.03 eV at +2, −0.05 eV at +1 and −0.15 eV at 0. In that cell they and the perfect crystal were last relaxed with four k-points in place of one, which by itself changed their energies by up to 0.01 eV, except that a state with a trapped or a widely spread carrier kept one, and takes that change from a state without it. HSE06 wasn't run in that cell, and its energies at those charges are given the same changes. A still larger cell might move a level by up to as much again, either way. Any other charge takes the change of the nearest one that was repeated.", "As the Fermi level rises through the gap, the defect's charge goes from +2 to +1, then 0. (+2/+1) lies 1.03 eV above the valence-band top and 0.56 eV below the conduction-band bottom. (+1/0) lies 1.29 eV above the valence-band top and 0.30 eV below the conduction-band bottom. No negative state was found to be stable in the gap.", "Counting from the valence-band top, the study from r²SCAN+rVV10's energies, in HSE06's gap of 1.58 eV on r²SCAN's structure, has (+2/+1) at 1.18 eV; (+1/0) at 1.44 eV.", "At a charge of +2, it has 6 S at 2.49 Å. At a charge of +1, with one unpaired electron, it has 6 S at 2.49 Å. At a charge of 0, it has 6 S at 2.47 to 2.50 Å.", "The defect's own relaxation in HSE06 gained 0.00 eV at +2, 0.00 eV at +1 and 0.01 eV at 0. At a charge of +1 and 0 a carrier has a wide orbital, which in so small a cell gains up to 0.13 eV too much by exchange with itself, so it may be bound that much less.", "The following capture's numbers are only for information, and aren't settled, since a carrier has a wide orbital, which so small a cell confines. At a charge of +1 the defect can capture a hole from the valence-band top, which frees 1.03 eV. The atoms then move, by 1.0 amu^½ Å in mass-weighted distance, and give 0.02 eV to phonons, so the emission peaks at 1.01 eV. They relax too little within the cell for the phonons' energy to be told from noise, but by a classical estimate the band is 0.07 eV wide at half its height at 300 K. As it came, that energy is 30 meV, for a Huang–Rhys factor of 0.6, which is only for information. The two states' parabolas cross 13.6 eV up, which is the classical barrier to capture without light. Any error in HSE06's gap passes into these energies."], "on DD-RSH-CAM": ["Our DFT code then relaxed the perfect cell and three of the defect's structures in DD-RSH-CAM, on the same lattice but without dispersion forces. The perfect cell's atoms moved by up to 0.01 Å, which gained 0.03 eV, and the defect's structures were given the same moves beforehand. The valence-band top and the gap of 1.62 eV are DD-RSH-CAM's by our DFT code for the crystal's own cell, whose atoms were relaxed likewise, but on a k-mesh and with its symmetry kept. That widened the gap by 0.01 eV. DD-RSH-CAM's share of exact exchange falls from 100% at short range to 9% at long range, which is the inverse of the crystal's electronic permittivity, and is half way between at 0.3 Å. Where a band edge is made of d levels whose shell isn't full, DD-RSH-CAM's gap can be far too wide: by 1 to 3 eV in the monoxides from MnO to NiO (Liu et al., 2020, J. Phys.: Condens. Matter 32, 015502). In our tests it is 0.7 eV too wide in TiO₂, whose shell is empty, and in LiCoO₂, whose cobalt has no moment, it is 6.5 eV where HSE06 gives 4.2.", "A carrier is widely spread in the hybrid. Such an electron's level is less sure.", "At each structure's end our DFT code searched for a lower electronic state, with the net spin free. The atoms were held in that search, so it can miss a state that is lower only once they have moved. For the states that count it found none more than 0.03 eV lower.", "With r²SCAN+rVV10, VASP also relaxed the states that are stable or nearly so in a larger supercell, of 114 atoms whose images lie 13.8 Å apart, and corrected them likewise. That changed their energies by +0.03 eV at +2, −0.05 eV at +1 and −0.15 eV at 0. In that cell they and the perfect crystal were last relaxed with four k-points in place of one, which by itself changed their energies by up to 0.01 eV, except that a state with a trapped or a widely spread carrier kept one, and takes that change from a state without it. DD-RSH-CAM wasn't run in that cell, and its energies at those charges are given the same changes. A still larger cell might move a level by up to as much again, either way. Any other charge takes the change of the nearest one that was repeated.", "As the Fermi level rises through the gap, the defect's charge goes from +2 to +1, then 0. (+2/+1) lies 1.00 eV above the valence-band top and 0.62 eV below the conduction-band bottom. (+1/0) lies 1.27 eV above the valence-band top and 0.35 eV below the conduction-band bottom. No negative state was found to be stable in the gap.", "Counting from the valence-band top, the study from r²SCAN+rVV10's energies, in HSE06's gap of 1.6 eV, has (+2/+1) at 1.18 eV; (+1/0) at 1.44 eV. That puts (+2/+1) 0.40 eV and (+1/0) 0.14 eV below HSE06's conduction-band bottom.", "At a charge of +2, it has 6 S at 2.48 Å. At a charge of +1, with one unpaired electron, it has 6 S at 2.49 Å. At a charge of 0, it has 6 S at 2.47 to 2.50 Å.", "The defect's own relaxation in DD-RSH-CAM gained 0.00 eV at +2, 0.00 eV at +1 and 0.00 eV at 0. At a charge of +1 and 0 a carrier has a wide orbital, which in so small a cell gains up to 0.18 eV too much by exchange with itself, so it may be bound that much less.", "The following capture's numbers are only for information, and aren't settled, since a carrier has a wide orbital, which so small a cell confines. At a charge of +1 the defect can capture a hole from the valence-band top, which frees 1.00 eV. The atoms then move, by 1.2 amu^½ Å in mass-weighted distance, and give 0.02 eV to phonons, so the emission peaks at 0.98 eV. They relax too little within the cell for the phonons' energy to be told from noise, but by a classical estimate the band is 0.08 eV wide at half its height at 300 K. As it came, that energy is 30 meV, for a Huang–Rhys factor of 0.7, which is only for information. The two states' parabolas cross 11.3 eV up, which is the classical barrier to capture without light. Any error in DD-RSH-CAM's gap passes into these energies."]}, "run_times": ["HSE06 single point, with a search for lower states, in our DFT code, 2 runs (54 to 55 atoms): 14 to 15 s each on one H200.", "HSE06 relaxation, with a search for lower states, in our DFT code, 4 runs (54 to 55 atoms): 11 to 23 s each on one H200.", "HSE06 band edges of the host in our DFT code (6 atoms): 5 s on 16 vCPUs (AMD EPYC).", "HSE06 relaxation of the host's own cell in our DFT code (6 atoms): 15 s on 8 vCPUs (AMD EPYC).", "HSE06 band edges of the host in our DFT code (6 atoms): 19 s on 8 vCPUs (AMD EPYC).", "DD-RSH-CAM single point, with a search for lower states, in our DFT code, 2 runs (54 to 55 atoms): 15 to 42 s each on one H200.", "DD-RSH-CAM relaxation, with a search for lower states, in our DFT code, 4 runs (54 to 55 atoms): 20 to 48 s each on one H200.", "DD-RSH-CAM band edges of the host in our DFT code (6 atoms): 8 s on 16 vCPUs (AMD EPYC).", "DD-RSH-CAM relaxation of the host's own cell in our DFT code (6 atoms): 13 s on 8 vCPUs (AMD EPYC).", "DD-RSH-CAM band edges of the host in our DFT code (6 atoms): 12 s on 8 vCPUs (AMD EPYC).", "HSE06 single point of a reference in our DFT code (2 atoms): 37 s on 8 vCPUs (Intel Xeon).", "r²SCAN+rVV10 single point, with a search for lower states, in our DFT code, 4 runs (54 to 55 atoms): 33 to 197 s each on 8 vCPUs (Intel Xeon).", "r²SCAN+rVV10 single point of a reference in our DFT code (2 atoms): 8 s on 8 vCPUs (Intel Xeon)."]}